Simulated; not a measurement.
{"formula": "Pt5AlP", "space_group": "P4/mmm", "property": "optical response and colour of a metal", "method": {"name": "r²SCAN", "program": "dft", "known_error": "In our tests on 21 metals, its reflectance near 633 nm missed the measured one by 4 percentage points in the median, but by 19 to 28 in copper, TiN and AuAl₂, and in an earlier test by 38 in VN."}, "notes": ["The spectrum is that of independent particles, without local fields or spin–orbit coupling. The free electrons' damping isn't calculated, but taken as 0.1 eV. The transitions between bands are smeared by 0.1 eV, and their lifetimes, which would smooth peaks and dips, are left out.", "A reflectance is a flat surface's at normal incidence, and the colour is that of its mirror reflection in daylight. They and ε are means over polarisations. The film is free-standing and has that mean ε, and the sunlight is AM1.5G. The sphere is far smaller than the wavelength, and a value for a range is a mean over photon energy.", "The lowest plasmon is taken as the first energy at which ε₁ rises through zero with an ε₂ under 2, or under 5 if that zero is sharp. The strongest peak of energy loss can lie far higher. Over 8 eV ε₁ often grazes zero, so the plasmon can be many eV wide, and another zero could have counted. Its energy hasn't been tested against measurement."], "values": {"unscreened_plasma_energy_of_free_electrons_eV": 3.09, "least_unscreened_plasma_energy_over_polarisations_eV": 2.86, "polarisation_of_plasmon_and_onset": "along c", "lowest_plasmon_eV": 18.86, "interband_onset_eV": null, "reflectance_percent": {"450 nm": 61, "550 nm": 61, "633 nm": 62, "650 nm": 62}, "permittivity_at_633_nm": {"ε1": 2.5, "ε2": 36}, "interband_ε2": {"0.5 eV": 11, "0.75 eV": 18, "1 eV": 21, "1.25 eV": 30, "1.5 eV": 42, "2 eV": 35, "3 eV": 16, "5 eV": 7.0}, "colour_CIELAB": {"L*": 82, "a*": 1, "b*": 0, "C*": 1}, "sunlight_absorbed_by_an_opaque_piece_percent": 41, "daylight_through_a_10_nm_film_percent": 13, "width_of_hyperbolic_range_eV": 0.0, "absorption_of_a_small_sphere_in_water_um2_per_um3": {"400 to 700 nm": 10, "700 to 1350 nm": 2.2}, "mean_interband_ε2_from_800_to_2500_nm": 25}, "structure": {"cell": {"a": 3.915, "c": 6.829}, "sites": [["Pt", "1a", 0, 0, 0], ["Pt", "4i", 0, 0.5, 0.2873], ["Al", "1c", 0.5, 0.5, 0], ["P", "1b", 0, 0, 0.5]], "relaxed_in": "r²SCAN", "starting_structure": "a calculated one from the Materials Project"}, "ground_state": {"method": "r²SCAN", "program": "dft", "energy_above_hull_meV_per_atom": 0, "magnetic_order": "none"}, "notes_on_the_results": {"notes": ["The free electrons' plasma energy is 3.09 eV (2.9 across c and 3.5 along c). The plasmon is given for light polarised along c, where the crystal conducts best. That polarisation's ε₁ first rises through zero at 0.50 eV, but with an ε₂ of 16 that is too damped to count as a plasmon. The lowest zero that is sharp, or has little loss, is the plasmon at 18.86 eV.", "Up to 8 eV, the mean ε₂ of the transitions between bands has a local peak of 44 at 1.6 eV. For light polarised along c, the ε₂ of the transitions between bands is already over 1 at 0.3 eV, the lowest energy that is looked at, so no onset is given. A clear window, in which it stays under 1 just above the plasmon, is looked for only where the plasmon lies under 5 eV.", "At 633 nm, by axis, ε is 5.6 + 35i across c and −3.7 + 39i along c. Depending on the polarisation, it reflects 60% across c and 65% along c, a contrast of 5 points.", "The absorption of a small sphere of it in water has no strong, clear peak between 0.5 and 5 eV, but rises to 54 μm² per μm³ by 5 eV. The sphere's plasmon needs ε₁ near −3.5 and a small ε₂.", "From 1.87 eV to 2.29 eV, ε₁ is negative for one polarisation and positive for another, and that is the widest of several such stretches. But to count as hyperbolic it has to be larger in size than ε₂ in both, and no such range is 0.05 eV wide. Within that stretch it comes nearest at 2.08 eV, where ε is 4.6 + 33i across c and −4.4 + 32i along c."]}, "run_times": {"this_property": ["r²SCAN single point with independent-particle optics (7 atoms, 576 k-points, 58 empty bands): 7.8 min on 4 vCPUs (Intel Xeon Platinum 8488C)."]}}